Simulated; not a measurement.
{"formula": "C13H8BrNO3S", "space_group": "P-1", "property": "effective masses", "method": {"name": "r²SCAN+rVV10 without spin–orbit coupling or phonons, as the bare bands' conductivity masses, averaged over each edge's carriers at 300 K", "program": "The DFT code and BoltzTraP2 26.3.1", "known_error": "We have no test on crystals of molecules or on bands as narrow as its electrons', whose masses depend strongly on the functional, and whose real carriers often hop as small polarons."}, "notes": ["A carrier's mass is the harmonic mean over directions.", "The distance to the next band is the least at one k-point, among the states within 0.1 eV of the edge.", "Coordinates of k are in the reciprocal axes of the conventional cell."], "caution": "Some of these results are doubtful; see the notes after them.", "structure": {"cell": {"a": 4.703, "b": 10.355, "c": 12.59, "alpha": 82.96, "beta": 82.27, "gamma": 82.65}, "sites": [["C", "2i", 0.0154, 0.0043, 0.2846], ["C", "2i", 0.0303, 0.5381, 0.6875], ["C", "2i", 0.0509, 0.6101, 0.1499], ["C", "2i", 0.048, 0.0125, 0.8155], ["C", "2i", 0.0828, 0.4964, 0.7944], ["C", "2i", 0.1461, 0.5256, 0.3626], ["C", "2i", 0.1991, 0.1029, 0.2795], ["C", "2i", 0.2289, 0.6746, 0.1992], ["C", "2i", 0.2689, 0.6327, 0.3059], ["C", "2i", 0.267, 0.561, 0.8496], ["C", "2i", 0.2745, 0.1616, 0.176], ["C", "2i", 0.3876, 0.6707, 0.8095], ["C", "2i", 0.4333, 0.2709, 0.127], ["H", "2i", 0.0119, 0.6425, 0.0674], ["H", "2i", 0.0672, 0.0504, 0.6415], ["H", "2i", 0.1299, 0.6199, 0.6424], ["H", "2i", 0.1825, 0.0814, 0.8346], ["H", "2i", 0.1944, 0.4926, 0.4437], ["H", "2i", 0.3357, 0.7552, 0.1561], ["H", "2i", 0.31, 0.5155, 0.9292], ["H", "2i", 0.3541, 0.7194, 0.7304], ["O", "2i", 0.4133, 0.3108, 0.0313], ["O", "2i", 0.4294, 0.2091, 0.6906], ["O", "2i", 0.4565, 0.6698, 0.4579], ["N", "2i", 0.4445, 0.7022, 0.3611], ["S", "2i", 0.1127, 0.0904, 0.0853], ["Br", "2i", 0.3072, 0.1474, 0.4078]], "relaxed_in": "r²SCAN+rVV10", "starting_structure": "a measured one from the Crystallography Open Database"}, "values": {"electron_mass_mₑ": 3.4, "electron_masses_by_direction_mₑ": {"at 22° from a": 1.6, "at 10° from the normal to the ab plane": 6.9, "at 7° from [1−10]": 11}, "electron_density_of_states_mass_mₑ": 3.2, "effective_density_of_conduction_states_at_300_K_per_cm3": 1.4e+20, "conduction_bottom_at": "zone-boundary point k = (0.5, 0, 0)", "distance_to_the_next_conduction_band_eV": 0.01, "hole_mass_mₑ": 2.3, "hole_masses_by_direction_mₑ": {"along a": 0.81, "at 8° from the normal to the ac plane": 16, "at 11° from c": 39}, "hole_density_of_states_mass_mₑ": 4.2, "effective_density_of_valence_states_at_300_K_per_cm3": 2.2e+20, "valence_top_at": "zone-boundary point k = (0.5, 0.5, 0)", "distance_to_the_next_valence_band_eV": 0.0}, "ground_state": {"method": "r²SCAN+rVV10", "program": "dft", "energy_above_hull_meV_per_atom": 414, "magnetic_order": "none"}, "notes_on_the_results": {"notes": ["HSE06 puts the valence top at zone-boundary point k = (0.5, 0.5, 0.5), so the holes' masses may differ from these.", "The remaining notes are on the crystal's structure and ground state.", "Its volume ends 8% smaller than in the measured structure from which it began. The calculation leaves out thermal and zero-point expansion.", "In our tests on crystals of molecules, so narrow a gap in r²SCAN+rVV10 was typically 25 to 40% narrower than HSE06's, which may itself be too narrow."]}, "run_times": {"this_property": ["r²SCAN+rVV10 single point with band energies, 6 runs (54 atoms, 20 k-points): from 9 s (bands at 1 k-point) to 78 s (bands at 320 k-points) on 16 vCPUs, summing to 4.4 min.", "BoltzTraP2, band interpolation and Boltzmann transport (54 atoms, 8 bands, 528 irreducible k-points): 6 s on 4 vCPUs (Intel Xeon).", "Together these used 71 vCPU-minutes."]}}